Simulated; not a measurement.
{"material": "amorphous Ga₃₅Zr₂₅In₂₃Zn₁₇ oxide", "family": "amorphous oxide semiconductors", "design": {"base": "Ga", "second": "Zr", "second_percent": 25, "third": "In", "third_percent": 23, "fourth": "Zn", "fourth_percent": 17}, "nominal_atomic_percent": {"Ga": 13.78, "In": 9.06, "O": 60.63, "Zn": 6.69, "Zr": 9.84}, "method": "One cell of this glass, which learned potentials quenched from the melt and DFT then relaxed. One cell's values scatter about the glass's. Springs kept the hot anions from pairing. So fast a quench leaves more disorder than a real glass has, and the composition may really crystallise or unmix. VASP then calculated the cells in r²SCAN+rVV10 at one k-point, without spin. A cell counts as relaxed if no force is over 0.15 eV/Å. A learned potential proposes how the ions follow a strain or a field, and directions in which it slides are pinned. That can leave one cell's modulus a fifth too high. The moduli are Voigt's averages, an upper bound. Neighbours are counted within 1.32 times the cation's usual distance to its three nearest anions, and their means are over the cations. The mean bond length averages each kind of bond's median. The formation energy is from the elements' crystals and molecules, whose runs had their own cutoff and k-meshes, with no correction. The electrons' responses are plain r²SCAN's. The spectrum is of independent electrons on a finer mesh, with the empty bands raised by HSE06's shift. Tauc's line is fitted where α is 30,000 to 200,000 per cm, and no gap is given where it ends well below the cells' lowest transitions. The index is at 633 nm, from ε∞ in a finite field, with that spectrum's dispersion.", "check_against_measurements": {"summary": "Against measurements on dense films and bulk glasses of oxides and oxynitrides, this method's mean error, and its root-mean-square error in a change, were: density 1% low and 5% (45 cases); Young's modulus 18% low and 21% (29 cases); index 1% high and 3% (34 cases); dielectric constant κ 3% low and 37% (76 cases); Tauc gap 13% low and 23% (31 cases, and 1 with no value). Over amorphous materials of all sorts, they were 1% high and 2% for 50 bond lengths, and 1% high and 13% for 53 coordination numbers. No formation energy or thermal conductivity was compared.", "properties": {"density": {"bar": "met", "least_change_taken_as_resolved": "12%"}, "Young's modulus": {"bar": "missed, with an error in a change of 21% (23% among films), against a bar of 11% and 64% for predicting no change", "least_change_taken_as_resolved": "26%"}, "refractive index": {"bar": "missed, with an error in a change of 4.1% among films, against a bar of 3.5% and 19% for predicting no change", "least_change_taken_as_resolved": "7%"}, "dielectric constant κ": {"bar": "missed, with an error in a change of 37% (45% among films), against a bar of 15% and 90% for predicting no change", "least_change_taken_as_resolved": "57%"}, "mean bond length": {"bar": "missed, with an error in a change of 2.7% among films, against a bar of 2% and 22% for predicting no change", "least_change_taken_as_resolved": "4%"}, "mean coordination number": {"bar": "missed, with an error in a change of 13% (15% among films), against a bar of 10% and 69% for predicting no change", "least_change_taken_as_resolved": "17%"}}}, "atoms_in_the_cell": {"Ga": 13, "In": 9, "O": 60, "Zn": 7, "Zr": 10}, "density_g_per_cm3": 5.619, "youngs_modulus_gpa": 110.745, "mean_coordination": 5.154, "mean_bond_length_angstrom": 2.038, "formation_energy_ev_per_atom": -2.354, "static_dielectric_constant": 16.775, "refractive_index": 2.024, "bulk_modulus_gpa": 105.366, "shear_modulus_gpa": 41.796, "electronic_dielectric_constant": 3.954, "hse06_gap_between_levels_at_gamma_ev": 3.316, "failures": [], "structure_from_the_learned_potential": {"cubic_cell_side_angstrom": 10.829, "positions_angstrom": {"Ga": [[1.846, 9.372, 5.254], [7.934, 7.844, 6.624], [10.387, 1.675, 2.657], [3.198, 10.547, 9.644], [4.129, 5.708, 5.567], [8.446, 10.573, 10.138], [8.945, 10.534, 7.05], [9.689, 2.507, 10.232], [2.345, 4.864, 2.071], [4.33, 10.489, 3.987], [9.25, 1.716, 5.155], [9.739, 4.658, 1.24], [0.086, 7.666, 6.423]], "In": [[5.849, 2.057, 9.591], [8.089, 7.702, 1.032], [3.354, 4.997, 10.189], [6.915, 7.33, 3.884], [2.992, 7.641, 8.345], [0.563, 4.861, 8.522], [4.112, 2.543, 2.245], [6.187, 4.938, 1.105], [6.131, 9.155, 9.085]], "O": [[5.152, 4.332, 6.35], [8.176, 6.497, 5.347], [6.84, 5.699, 10.125], [0.256, 1.891, 9.269], [10.747, 2.447, 4.334], [10.39, 2.722, 1.153], [1.503, 6.469, 9.512], [6.303, 6.882, 1.924], [8.184, 8.786, 2.906], [2.729, 9.11, 3.549], [2.43, 5.317, 5.986], [2.604, 3.638, 3.427], [4.369, 9.375, 8.107], [5.73, 0.755, 4.734], [3.844, 8.953, 1.078], [0.994, 10.772, 6.074], [7.705, 10.449, 8.414], [5.051, 0.145, 10.063], [1.819, 8.139, 6.728], [0.527, 0.196, 2.563], [8.393, 0.076, 5.343], [2.723, 0.914, 8.317], [6.505, 0.513, 2.017], [5.455, 9.173, 3.258], [2.409, 0.575, 0.266], [10.664, 5.333, 4.556], [4.65, 6.869, 6.923], [3.704, 10.002, 5.658], [0.799, 8.328, 1.486], [6.78, 8.805, 5.526], [5.618, 2.899, 0.758], [9.417, 7.231, 10.265], [9.274, 6.362, 2.145], [2.277, 3.751, 8.862], [8.625, 1.326, 3.188], [8.058, 1.594, 10.352], [0.299, 8.197, 4.658], [9.824, 4.386, 10.028], [9.494, 8.764, 7.031], [2.04, 9.102, 9.598], [5.522, 3.311, 3.611], [7.013, 7.499, 8.151], [2.282, 6.513, 3.095], [8.03, 4.005, 1.559], [4.903, 6.623, 4.2], [8.035, 3.151, 5.428], [9.737, 1.344, 7.021], [10.099, 9.946, 10.357], [0.033, 3.677, 6.784], [5.387, 1.83, 7.396], [10.232, 6.219, 7.321], [3.995, 5.663, 1.35], [7.842, 4.928, 7.641], [2.439, 2.517, 6.17], [4.416, 6.599, 9.431], [2.748, 3.467, 0.763], [0.614, 5.283, 1.633], [4.972, 3.923, 9.072], [3.507, 0.654, 2.709], [7.174, 9.343, 0.056]], "Zn": [[1.766, 2.273, 10.414], [5.388, 10.148, 1.09], [8.594, 5.799, 9.283], [4.161, 0.391, 7.07], [3.727, 3.224, 7.53], [7.388, 2.202, 1.758], [4.983, 8.614, 6.201]], "Zr": [[1.002, 1.512, 7.261], [4.021, 7.525, 2.508], [1.401, 3.911, 5.034], [6.037, 2.684, 5.373], [0.22, 6.873, 3.089], [2.041, 10.149, 1.812], [7.304, 10.441, 3.658], [0.338, 8.246, 10.389], [9.181, 4.819, 6.063], [5.911, 5.621, 8.245]]}}, "structure_relaxed_by_dft": {"cubic_cell_side_angstrom": 10.806, "positions_angstrom": {"Ga": [[1.82, 9.36, 5.244], [7.927, 7.825, 6.611], [10.338, 1.673, 2.636], [3.204, 10.556, 9.632], [4.09, 5.686, 5.538], [8.404, 10.565, 10.086], [8.94, 10.492, 7.056], [9.641, 2.513, 10.184], [2.36, 4.866, 2.074], [4.312, 10.465, 3.989], [9.259, 1.674, 5.151], [9.704, 4.648, 1.24], [0.086, 7.612, 6.406]], "In": [[5.9, 2.063, 9.573], [8.083, 7.71, 1.029], [3.357, 5.01, 10.158], [6.915, 7.285, 3.867], [2.996, 7.64, 8.329], [0.566, 4.851, 8.505], [4.105, 2.519, 2.206], [6.167, 4.949, 1.078], [6.101, 9.063, 9.094]], "O": [[5.123, 4.289, 6.275], [8.164, 6.466, 5.338], [6.836, 5.646, 10.072], [0.258, 1.887, 9.247], [10.75, 2.447, 4.317], [10.338, 2.718, 1.132], [1.503, 6.464, 9.492], [6.283, 6.896, 1.897], [8.177, 8.766, 2.904], [2.708, 9.091, 3.53], [2.383, 5.338, 6.005], [2.706, 3.669, 3.454], [4.375, 9.348, 8.078], [5.712, 0.72, 4.774], [3.845, 8.961, 1.06], [0.951, 10.76, 6.059], [7.648, 10.362, 8.374], [5.054, 0.165, 10.034], [1.809, 8.12, 6.724], [0.473, 0.17, 2.53], [8.415, 0.018, 5.332], [2.74, 0.936, 8.282], [6.467, 0.537, 2.063], [5.434, 9.14, 3.268], [2.421, 0.614, 0.284], [10.643, 5.328, 4.554], [4.645, 6.832, 6.9], [3.671, 9.968, 5.658], [0.793, 8.312, 1.458], [6.768, 8.767, 5.5], [5.59, 2.916, 0.73], [9.393, 7.226, 10.239], [9.262, 6.366, 2.134], [2.27, 3.747, 8.854], [8.59, 1.335, 3.23], [8.014, 1.609, 10.198], [0.276, 8.191, 4.648], [9.794, 4.396, 10.002], [9.497, 8.722, 7.048], [2.044, 9.105, 9.588], [5.663, 3.188, 3.515], [7.019, 7.442, 8.141], [2.285, 6.516, 3.088], [7.986, 4.039, 1.628], [4.9, 6.585, 4.173], [8.032, 3.111, 5.426], [9.698, 1.35, 7.037], [10.07, 9.948, 10.318], [0.044, 3.659, 6.766], [5.416, 1.82, 7.373], [10.18, 6.179, 7.322], [4.002, 5.674, 1.335], [7.803, 4.879, 7.593], [2.435, 2.516, 6.145], [4.441, 6.624, 9.419], [2.736, 3.478, 0.769], [0.609, 5.252, 1.668], [4.948, 3.908, 9.027], [3.451, 0.673, 2.748], [7.148, 9.341, 0.071]], "Zn": [[1.761, 2.294, 10.389], [5.387, 10.168, 1.073], [8.579, 5.821, 9.207], [4.204, 0.365, 7.061], [3.714, 3.163, 7.537], [7.204, 2.336, 2.079], [4.968, 8.582, 6.162]], "Zr": [[0.993, 1.522, 7.252], [4.028, 7.53, 2.492], [1.414, 3.911, 5.009], [6.047, 2.649, 5.389], [0.226, 6.886, 3.062], [2.024, 10.136, 1.804], [7.288, 10.393, 3.673], [0.33, 8.242, 10.335], [9.171, 4.778, 6.02], [5.903, 5.579, 8.195]]}}, "run_times": ["melt and quench on the learned potential PET-MAD-S 1.6 (with VASP's single points, to correct its pressure), 6 runs (99 to 104 atoms): 2,486 to 3,972 s each on 16 vCPUs (AMD EPYC, Intel Xeon).", "r²SCAN+rVV10 relaxation in VASP, 6 runs (99 to 104 atoms): 819 to 8,417 s each on 16 vCPUs (AMD EPYC, Intel Xeon).", "r²SCAN response to a field in VASP, 4 runs (99 to 104 atoms): 1,521 to 2,799 s each on 16 vCPUs (AMD EPYC, Intel Xeon).", "r²SCAN+rVV10 force constants in VASP, 4 runs (99 to 104 atoms): 1,453 to 2,635 s each on 16 vCPUs (Intel Xeon).", "r²SCAN+rVV10 elastic constants in VASP, 5 runs (99 to 104 atoms): 2,441 to 3,630 s each on 16 vCPUs (AMD EPYC, Intel Xeon).", "HSE06 levels in VASP, 4 runs (99 to 104 atoms): 418 to 600 s each on 16 vCPUs (AMD EPYC, Intel Xeon).", "r²SCAN optical spectrum in VASP, 4 runs (99 to 104 atoms): 1,870 to 2,222 s each on 16 vCPUs (AMD EPYC, Intel Xeon).", "r²SCAN+rVV10 elastic constants in VASP, with no result: 4,423 s on 16 vCPUs (Intel Xeon).", "r²SCAN response to a field in VASP (again, by damped steps, as the Born charges had missed their sum rule) (104 atoms): 7,471 s on 16 vCPUs (AMD EPYC)."]}